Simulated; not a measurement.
{"property": "capture of carriers at a defect's level", "host": "α-Al₂O₃", "formula": "Al2O3", "space_group": "R-3c", "defect": "C on a site of O next to Ca on a site of Al", "symbol": "C_O–Ca_Al", "level": "(0/-1)", "method": "Every value is calculated by DFT, and not measured, in our plane-wave PAW DFT code. Each is under its method's name: the screened hybrid HSE06; DD-r²SCAN, which is r²SCAN with a share of 1/ε∞ = 0.322 of unscreened exact exchange; the middle-range hybrid HISS; or plain r²SCAN, whose gap is too narrow. The cell has 190 sites, on r²SCAN's lattice, with one mean-value k-point and smooth cutoffs centred on 510 eV (HSE06 and HISS) and 540 eV (DD-r²SCAN and r²SCAN). Each charge's start came from a search of many sites, shapes and spins in r²SCAN and HSE06, on an earlier build. HSE06 relaxed those starts. To find two states that a downhill path joins, one charge's structure is then given the other charge and relaxed. Each method relaxed both states at those spins, and followed each along the line through the minima, with closed shells kept unpolarised. Lower electronic states were searched for at both minima's structures, and not at the other points. The points take a looser SCF tolerance than the default, which moved a test's energy by under 0.2 meV. Where the carrier leaves its orbital on the defect, the difference of the two curves is extended as a straight line. Levels have Kumagai and Oba's correction (Phys. Rev. B 89, 195205), and count from that method's own band edges. The ions beyond the cell are added, as a second vibration that a point charge displaces, to the relaxation energies, Huang–Rhys factors, light, barriers and cross-sections. Cross-sections follow Alkauskas, Yan and Van de Walle (Phys. Rev. B 90, 075202), on each method's anharmonic curves. All take HSE06's electron–phonon coupling with the bands within 26 meV of the edge, uncorrected for the cell's charge, and a point charge's Sommerfeld factor at HSE06's harmonic mean mass. That analysis is by our own code. There is no spin–orbit coupling, dispersion term, vibrational entropy or narrowing of the gap by vibrations.", "lab_check": {"result": "This kind missed most of the marks that were set before it was compared with measurements. Only its levels passed. The figures are HSE06's, mostly for Si, Ge and GaN, and no gate oxide or silicon nitride was checked.", "levels": "Passed in HSE06 and DD-r²SCAN, and missed in the other two. 55 of 57 were found, and missed by 0.13 eV on average (10% of the gap), and by up to 0.67. DD-r²SCAN's missed by 0.13, HISS's by 0.18 and r²SCAN's by 0.28. Differences within a host missed by 0.14 eV, which is 90% of their mean size, though those over 0.2 eV had the right sign in 93% of pairs. The only three in oxides (Ga₂O₃ and ZnO) were all about 0.4 eV too shallow (34 to 71% of their depth). HSE06's gaps of GaN and AlN are 8% too narrow, and the other hybrids' 5 to 16% too wide. Oxides' gaps may be further off.", "relaxation_energies": "Missed. 20 were too large by 0.17 eV on average (53% of the measured mean), as an offset and not a factor, and the other hybrids' were larger still. In GaN about 0.07 eV of that comes from how the measured ones are defined. Changes within a host were good to 28%, and those over 0.1 eV had the right sign in 96% of pairs. Ten phonon energies were 37% too low, largely as they leave out the ions beyond the cell.", "light": "Missed. All 16 energies were too low, by 0.45 eV on average (17%; DD-r²SCAN's missed by 12% and HISS's by 11%) and by up to 1.3 in ZnO, though changes over 0.2 eV within a host all had the right sign. Ten widths in GaN were within 11% on average, but their order was unreliable.", "cross_sections": "Missed badly. 30 of 44 got a value. The 16 that release under three times their relaxation energy were off by a median factor of 10, and by up to 10⁵. The other 14 were off by a median factor of about 6,000, and by up to 10¹⁰ or more, nearly all too low, as were all 7 at attractive centres.", "barriers": "Missed. The cross-sections' own had a value for only 11, which missed by 0.02 eV on average, or as much as their size. Of the 16 classical barriers on the curves, 8 were under 0.1 eV, and the rest were 0.12 to 2.3 eV. So a high barrier or a small cross-section here doesn't show that the real capture is slow."}, "known_error": "A random sample, of 69 levels of 25 defects, was repeated in HSE06 in a cell about twice as large, at one k-point. In gaps over 2 eV the levels moved by 0.3% of the gap on average, the relaxation energies by 1.5% of their mean and the barriers by 5% of theirs. In narrower gaps those were 1.3%, 7% and 27%, the last mostly in a few cases. Cross-sections typically moved under twofold, but at worst by over 10⁵ (in Ge). By the later, fuller set of those repeats, about one in nine distances between the minima, and one in seven Huang–Rhys factors, moved by 10% or more. Searching 26 crossings in all coordinates changed their barriers by about 20% of their mean, and lowered 5 by over 0.1 eV. In a small cell, VASP's HSE06 repeated 172 sums of the two relaxation energies to 0.3% of their mean in the wider gaps, and to 0.5% in the narrower. In one more it ended in another electronic state, and was 55% higher. A barrier that rests on an extended curve is rough. Searching 61 defects again, with three times the random moves, found a lower state at 7 of their 183 stable charges (4%).", "definitions": "Q is the mass-weighted distance along the straight line from the higher charge's minimum (x = 0) to the lower's (x = 1). A charge's relaxation energy is its energy at the other's structure above its own minimum. Its phonon energy is from the cell's curvature along Q about that minimum, and its Huang–Rhys factor counts the phonons in its relaxation. A barrier on the curves is the least classical energy at which the two states meet, with the carrier at its band's edge. Tunnelling or a crossing off the line can make a real activation energy far lower, and a repulsive centre's field adds to it. Marcus's is (released − λ)²/4λ, for the mean relaxation energy λ, where the two are within twofold. A capture is inverted if it releases more than the final charge's relaxation energy. Light's energies are vertical ones, between the level and that band's edge. They're given where they lie in the gap and both charges keep the carrier on the defect, and don't show that it glows. A width is at half height, for a Gaussian. It takes one vibration along the line for all those in the cell, and so is narrower than they would give wherever soft and stiff ones both take part. A cross-section is for direct capture by many phonons alone, into one final structure, and is the coefficient over √(3kT/m), with the density-of-states mass. It leaves out capture through excited or hydrogen-like states, other vibrations, Auger capture and light, so a real one can be far larger. The carrier is taken to be in its band, though many oxides trap holes by themselves. A host's atom between the sites, with an empty site beside it, has sometimes just swung aside by about 1 Å, with its bonds whole. A small v is a vacancy.", "notes_with_values_in_HSE06_unless_they_name_another_method": ["Some of these results are doubtful; see the notes after them."], "band_gap_eV": {"HSE06": 8.11, "DD-r²SCAN": 10.15, "HISS": 9.45, "r²SCAN": 7.15}, "level_above_valence_band_eV": {"HSE06": 4.03, "DD-r²SCAN": 4.92, "HISS": 4.57, "r²SCAN": 3.1}, "distance_between_the_minima_u½Å": {"HSE06": 4.97, "DD-r²SCAN": 4.96, "HISS": 4.94, "r²SCAN": 4.81}, "longest_move_of_an_atom_Å": {"HSE06": 0.67, "DD-r²SCAN": 0.67, "HISS": 0.67, "r²SCAN": 0.65}, "part_of_each_relaxation_energy_from_ions_beyond_the_cell_eV": 0.39, "states": [{"charge": 0, "net_spin_μB": 1, "structure_in_HSE06": "One C lies 0.94 Å from a 4-fold site of O, with 1 O at 1.50 Å, 3 Al at 1.91 to 2.14 Å and 1 Ca at 2.31 Å. One Ca lies 0.44 Å from a 6-fold site of Al, with 5 O at 2.10 to 2.48 Å and 1 C at 2.31 Å. Those two atoms are 2.31 Å apart.", "relaxation_energy_eV": {"HSE06": 2.19, "DD-r²SCAN": 2.27, "HISS": 2.34, "r²SCAN": 1.88}, "phonon_energy_meV": {"HSE06": 49, "DD-r²SCAN": 50, "HISS": 52, "r²SCAN": 45}, "Huang_Rhys_factor": {"HSE06": 40.0, "DD-r²SCAN": 41.0, "HISS": 41.0, "r²SCAN": 36.0}}, {"charge": -1, "net_spin_μB": 2, "structure_in_HSE06": "One C lies 0.41 Å from a 4-fold site of O, with 3 Al at 1.88 to 2.05 Å, 1 Ca at 2.14 Å and 1 O at 2.38 Å. One Ca lies on a 6-fold site of Al, with 5 O at 2.06 to 2.30 Å and 1 C at 2.14 Å. Those two atoms are 2.14 Å apart.", "relaxation_is_a_rough_one_from_an_extended_curve_in": "HSE06 and r²SCAN", "relaxation_energy_eV": {"HSE06": 5.08, "DD-r²SCAN": 5.26, "HISS": 5.36, "r²SCAN": 4.83}, "phonon_energy_meV": {"HSE06": 45, "DD-r²SCAN": 46, "HISS": 46, "r²SCAN": 45}, "Huang_Rhys_factor": {"HSE06": 110.0, "DD-r²SCAN": 110.0, "HISS": 110.0, "r²SCAN": 100.0}}], "electron_capture": {"reaction": "C_O–Ca_Al(0) + e⁻ → C_O–Ca_Al(-1)", "centre": "neutral", "energy_released_eV": {"HSE06": 4.08, "DD-r²SCAN": 5.23, "HISS": 4.88, "r²SCAN": 4.05}, "barrier_rests_on_an_extended_curve_in": "HSE06, DD-r²SCAN, HISS and r²SCAN", "barrier_on_the_curves_eV": {"HSE06": 0.06, "DD-r²SCAN": 0.0, "HISS": 0.03, "r²SCAN": 0.04}, "absorbed_light_that_frees_the_carrier_eV": {"HSE06": 6.27, "DD-r²SCAN": 7.5, "HISS": 7.22, "r²SCAN": 5.93}, "direct_multiphonon_cross_section_at_300_K_cm²": {"HSE06": 5.5e-16, "DD-r²SCAN": 3.8e-15, "HISS": 1.7e-15, "r²SCAN": 1.2e-15}, "its_range_among_the_hybrids_in_decades": 0.8, "in_HSE06": {"coupling_eV_per_u½Å": 0.016, "coupling_taken_at": "C_O–Ca_Al(-1)", "Sommerfeld_factor_at_300_K": 1.0, "coefficient_at_300_K_cm³_per_s": 1e-08, "cross_section_cm²": {"150 K": 4.8e-16, "450 K": 6.2e-16}, "its_activation_energy_near_300_K_eV": 0.01}}, "hole_capture": {"reaction": "C_O–Ca_Al(-1) + h⁺ → C_O–Ca_Al(0)", "centre": "attractive", "energy_released_eV": {"HSE06": 4.03, "DD-r²SCAN": 4.92, "HISS": 4.57, "r²SCAN": 3.1}, "barrier_on_the_curves_eV": {"HSE06": "not found, as the level stops moving", "DD-r²SCAN": "not found, as the level stops moving", "HISS": "not found, as the level stops moving", "r²SCAN": "not found, as the level stops moving"}, "emitted_light_eV": {"HSE06": 1.84, "DD-r²SCAN": 2.65, "HISS": 2.22, "r²SCAN": 1.22}, "its_width_at_0_K_eV": {"HSE06": 0.54}, "no_cross_section": "The curves give none."}, "agreement_between_methods": {"the_level_lies": {"in the gap's lower half": "HSE06, DD-r²SCAN, HISS and r²SCAN"}, "the_electron's_capture_is": {"not inverted": "HSE06, DD-r²SCAN, HISS and r²SCAN"}, "the_hole's_capture_is": {"inverted": "HSE06, DD-r²SCAN, HISS and r²SCAN"}, "range_of_λ_among_the_hybrids_as_percent_of_its_mean": 6}, "atoms_in_HSE06": {"orbital_that_takes_the_carrier": "By Löwdin's projections at x = 0.5 and one k-point, which can make like atoms differ, it has 62% on C1 (mostly p), 21% on O1 (mostly p) and 6% on Ca1 (mostly d), and 0% on the half of the atoms that is furthest from the defect.", "bonds_and_near_distances_that_change_most_Å_from_0_to_-1": ["O1–C1 1.499 → 2.378", "Al1–O6 2.493 → 2.012", "O8–Ca1 2.998 → 3.272", "Al3–C1 2.140 → 1.878", "Al4–O1 2.039 → 1.807", "O7–Ca1 2.478 → 2.249"], "columns": "atom | place at x = 0, in Å from the defect's middle | move to x = 1, in Å | moments at x = 0 and 1, in μB | Bader charges likewise", "nearest_atoms": ["C1 | 0.37 -1.08 -0.20 | 0.20 0.64 0.02 | 0.51 1.18 | -1.12 -1.61", "Ca1 | -0.37 1.08 0.20 | -0.12 0.28 0.12 | 0.03 0.15 | 1.53 1.49", "O1 | 0.47 -2.57 -0.32 | -0.20 -0.23 0.02 | 0.07 0.08 | -1.42 -1.70", "Al1 | -0.41 -1.39 1.52 | -0.10 -0.03 -0.39 | 0.02 0.06 | 2.54 2.56", "Al2 | -0.54 -1.40 -1.89 | 0.11 -0.11 0.27 | 0.06 0.12 | 2.55 2.57", "O2 | -2.36 1.46 -0.35 | -0.08 -0.01 0.02 | 0.00 0.00 | -1.68 -1.68", "O3 | 0.60 2.90 -0.32 | 0.07 0.06 -0.02 | 0.00 0.00 | -1.68 -1.68", "Al3 | 2.00 -0.14 -1.22 | 0.09 0.13 0.03 | 0.06 0.08 | 2.55 2.55", "O4 | 1.08 1.32 1.96 | 0.01 0.06 0.01 | 0.00 0.02 | -1.69 -1.68", "O5 | -1.24 0.03 2.05 | 0.01 -0.04 -0.03 | 0.00 0.01 | -1.70 -1.70", "O6 | -1.98 -1.40 -0.41 | 0.04 -0.03 0.13 | 0.11 0.01 | -1.65 -1.73", "O7 | -1.21 2.62 1.94 | -0.06 0.02 0.04 | 0.00 0.01 | -1.70 -1.69", "O8 | 1.15 1.18 -2.38 | 0.09 0.06 -0.08 | 0.00 0.01 | -1.73 -1.73", "Al4 | -0.45 -4.18 -1.18 | -0.01 -0.04 0.04 | 0.01 0.01 | 2.59 2.58"]}, "curves_in_HSE06": {"columns": "x | Q in u½Å | the cell's energy in eV above its own minimum, of C_O–Ca_Al(0) | of C_O–Ca_Al(-1). Brackets mark a point that the curve leaves out, as one charge's electrons are changing their state there or before it, and a dash one that wasn't obtained.", "points": ["-0.45 | -2.25 | 2.657 | –", "-0.36 | -1.79 | 1.449 | –", "-0.26 | -1.28 | 0.634 | –", "-0.18 | -0.87 | 0.262 | (4.782)", "0.00 | 0.00 | 0.000 | (4.381)", "0.17 | 0.83 | 0.142 | 3.358", "0.33 | 1.66 | 0.451 | 2.198", "0.50 | 2.48 | 0.809 | 1.264", "0.67 | 3.31 | 1.149 | 0.585", "0.83 | 4.14 | 1.459 | 0.155", "1.00 | 4.97 | 1.796 | 0.000", "1.16 | 5.77 | 2.236 | 0.162", "1.31 | 6.49 | 2.808 | 0.616", "1.46 | 7.23 | (3.634) | 1.413", "1.61 | 7.99 | – | 2.614"]}, "repeats": {"HSE06_in_80_sites_at_one_k_point": {"level_above_valence_band_eV": 4.2, "distance_u½Å": 4.52, "relaxation_energies_eV": [2.23, 4.88], "barriers_eV": {"electron": 0.08, "hole": "not found, as the level stops moving"}}, "HSE06_in_380_sites_at_one_k_point": {"note": "A relaxation energy is a rough one, from an extended curve.", "level_above_valence_band_eV": 4.03, "distance_u½Å": 5.12, "relaxation_energies_eV": [2.19, 5.08], "barriers_eV": {"electron": 0.07, "hole": "not found, as the level stops moving"}, "cross_sections_at_300_K_cm²": {"electron": 5e-16}}}, "host_crystal": {"primitive_cell_Å": ["-4.7596 0.0000 0.0000", "2.3798 -4.1219 0.0000", "-2.3798 1.3740 4.3321"], "supercell_matrix": [[-2, -3, -1], [0, 2, -1], [3, 0, -1]], "nearest_image_Å": 12.7, "means_over_directions_in_r²SCAN": {"optical_permittivity": 3.1, "static_permittivity": 10.1, "mean_longitudinal_optical_phonon_meV": 108}, "masses_of_one_band_and_valley_in_HSE06": {"electron": {"density_of_states": 0.38, "harmonic_mean": 0.38}, "hole": {"density_of_states": 2.1, "harmonic_mean": 0.9}}}, "notes_on_the_results": {"notes_with_values_in_HSE06_unless_they_name_another_method": ["C_O–Ca_Al(0) is never the lowest charge (a negative U), by at least 0.36 eV: +1 and -1 are equal at 3.91 eV from the valence band's edge.", "This C_O–Ca_Al(-1) lies 0.48 eV above the lowest that was found at that charge, and so is metastable. The level between the two charges' lowest states is at 3.55 eV from the valence band's edge.", "At the other charge's structure C_O–Ca_Al(-1) has a lower electronic state than the one whose values are given: by 3.42 eV in DD-r²SCAN (net spin 0 μB) and 3.65 eV in HISS (net spin 0 μB).", "In HSE06, DD-r²SCAN, HISS and r²SCAN the level stops moving along the line before it reaches the valence band. An excited state, which an extended curve may follow, or other motions could still take it there, so this doesn't show that holes are captured slowly.", "In HSE06, DD-r²SCAN, HISS and r²SCAN an atom moves by over 0.6 Å, so one straight vibration describes the change only roughly.", "In DD-r²SCAN and HISS the carrier changes its orbital on the defect between the minima. The curves keep to one orbital, so barriers beyond that change are less sure."]}, "run_times": ["HSE06 relaxation and search for lower electronic states in our DFT code, 4 runs (190 atoms): 21 to 48 s each on one H100.", "HSE06 in our DFT code: both charges' relaxations, the points of both curves, and the searches for lower electronic states, 3 runs (80 to 380 atoms): 109 to 676 s each on one H100.", "HSE06 relaxation of the perfect supercell, and band edges in the primitive cell, in our DFT code, 3 runs (80 to 380 atoms): 9 to 22 s each on one H200.", "HSE06 electron–phonon couplings with the band edges in our DFT code, 2 runs (190 to 380 atoms): 134 to 480 s each on one H100.", "DD-r²SCAN in our DFT code: both charges' relaxations, the points of both curves, and the searches for lower electronic states (190 atoms): 301 s on one H100.", "DD-r²SCAN relaxation of the perfect supercell, and band edges in the primitive cell, in our DFT code (190 atoms): 14 s on one H200.", "HISS in our DFT code: both charges' relaxations, the points of both curves, and the searches for lower electronic states (190 atoms): 345 s on one H100.", "HISS relaxation of the perfect supercell, and band edges in the primitive cell, in our DFT code (190 atoms): 28 s on one H200.", "r²SCAN in our DFT code: both charges' relaxations, the points of both curves, and the searches for lower electronic states (190 atoms): 808 s on 32 vCPUs (Intel Xeon 6975P-C).", "r²SCAN relaxation of the perfect supercell, and band edges in the primitive cell, in our DFT code (190 atoms): 12 s on 32 vCPUs (AMD EPYC).", "two points in the RPA on HSE06's orbitals in our DFT code, in the small cell, 2 runs (80 atoms): 119 to 121 s each on one H100."]}